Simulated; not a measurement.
{"formula": "La2YPd4Ge3", "space_group": "P-4m2", "property": "electric field gradients and quadrupole couplings", "method": {"name": "r²SCAN", "program": "our DFT code", "known_error": "In our tests on 74 crystals, 83 quadrupole couplings of various elements lay typically 10% from the measured ones, and within 25% four times in five, though small ones can be far off."}, "notes": ["The gradients are for atoms at rest. Vzz is the tensor's principal value of largest size. A coupling is the size of eQVzz/h, for the isotope's tabulated quadrupole moment Q (Stone, IAEA, INDC(NDS)-0833, 2021). A site's number counts its element's sites in the structure's order."], "caution": "Some of these results are doubtful; see the notes after them.", "structure": {"cell": {"a": 4.304, "c": 11.281}, "sites": [["La", "2g", 0, 0.5, 0.276], ["Y", "1a", 0, 0, 0], ["Pd", "1c", 0.5, 0.5, 0.5], ["Pd", "1d", 0, 0, 0.5], ["Pd", "2g", 0, 0.5, 0.8419], ["Ge", "1b", 0.5, 0.5, 0], ["Ge", "2g", 0, 0.5, 0.6209]], "relaxed_in": "r²SCAN", "starting_structure": "a calculated one from the Alexandria database"}, "values": {"sites": {"La": {"Vzz_1e21_V_per_m2": 5.79, "asymmetry": 0.01, "Vzz_axis": "along c", "isotope": "139La", "quadrupole_coupling_size_MHz": 28.8, "highest_NQR_line_MHz": 6.18}, "Y": {"Vzz_1e21_V_per_m2": 10.4, "asymmetry": 0.0}, "Pd1": {"Vzz_1e21_V_per_m2": null}, "Pd2": {"Vzz_1e21_V_per_m2": 1.52, "asymmetry": 0.0, "isotope": "105Pd", "quadrupole_coupling_size_MHz": 24.2, "highest_NQR_line_MHz": 7.26}, "Pd3": {"Vzz_1e21_V_per_m2": 17.1, "asymmetry": 0.04, "isotope": "105Pd", "quadrupole_coupling_size_MHz": 273, "highest_NQR_line_MHz": 82.0}, "Ge1": {"Vzz_1e21_V_per_m2": 7.85, "asymmetry": 0.0, "isotope": "73Ge", "quadrupole_coupling_size_MHz": 37.2, "highest_NQR_line_MHz": 6.2}, "Ge2": {"Vzz_1e21_V_per_m2": 0.73, "asymmetry": 0.16, "isotope": "73Ge", "quadrupole_coupling_size_MHz": 3.46, "highest_NQR_line_MHz": 0.576}}}, "ground_state": {"method": "r²SCAN", "program": "our DFT code", "energy_above_hull_meV_per_atom": 85, "magnetic_order": "none"}, "notes_on_the_results": {"notes": ["In 10²¹ V/m², Vzz comes out as +0.17 (asymmetry 0.00) at Pd1. That isn't given as a value, since it changes much with the k-points.", "The gradient at Pd2 and Pd3 is what is left of large parts that cancel. In our repeats of gradients over 0.3 × 10²¹ V/m² that passed our other checks, our DFT code's and VASP's sizes differed by over a quarter at 3 of 36 sites of Pd and 12 of 55 of Pt.", "At Y, Pd2, Pd3, Ge1 and Ge2, a coarser mesh of k-points may change the gradient by up to a quarter, or by 0.04 × 10²¹ V/m² where it is small."]}, "run_times": {"this_property": ["Our DFT code, r²SCAN single point with electric field gradients, 2 runs (10 atoms): 29 s (968 k-points) and 77 s (1,960 k-points) on 16 vCPUs (Intel Xeon)."]}}